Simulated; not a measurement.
{"material": "amorphous Mg₀.₅Zn₀.₅O₀.₇₃N₀.₁₈ on 4H-SiC", "family": "amorphous insulators on GaN and silicon carbide", "design": {"channel": "4H-SiC", "host": "Mg", "guest": "Zn", "share": 0.5, "nitrogen": 0.2}, "what": "one periodic stack of amorphous Mg₀.₅Zn₀.₅O₀.₇₃N₀.₁₈ and 4H-SiC(0001), with two interfaces", "formula": "Mg34Zn34C120H24N14O59Si120", "method": "Quenched from the melt with the learned potential PET-MAD, and partly relaxed in r²SCAN with the channel's inner planes held. The barriers use this stack's line-up, HSE06 edges for the channel, and dielectric-dependent PBE0 edges for the vibrating glass. The channel is two mirrored halves, whose backs are capped with hydrogen and face each other across a gap.", "check_against_measurements": {"summary": "Barriers for holes were compared with 18 photoemission values from three groups, mostly of simple oxides on GaN. A change of insulator within one group's values was 0.63 eV off, against 1.03 eV for predicting no change, but among the metal oxides alone it was hardly better than predicting no change. Barriers for electrons failed the same check (1.6 eV off, no better than no change), and oxynitrides, the interface's own dipole and the other properties are unchecked.", "properties": {"barrier for holes": {"bar": "missed, with an error in a change of 0.63 eV, where 0.5 was allowed and predicting no change gives 1.03", "least_change_taken_as_resolved": "0.65 eV"}}, "failed": {"barrier for electrons": "an error in a change of 1.63 eV, against a bar of 0.50 and 1.60 for predicting no change"}}, "known_limit": "Against 12 measured cases on GaN and SiC, ten of this method's conduction edges were within about 0.8 eV, as often high as low. MgO's was about 3 eV too low, and that of an oxide of Al and Ti 1.5 eV too high. So a change in the barrier for electrons between insulators was no better than predicting none.", "caveats": ["By our own rule, a cell is partly crystallised if its cations' strongest Bragg peak is over half a perfect crystal's. Glassy ones have 0.15 to 0.4 of it, and some lie between.", "The hybrid's gaps of these glasses can miss those of real films by about 2 eV either way. Silica's is 9.9 eV against a measured 8.9 (Afanas'ev and Stesmans, 2000), and MgO's barriers on GaN are 2.3 eV for holes and 0.1 for electrons, against a measured 1.2 and 2.8 (Supardan and colleagues, 2019)."], "quench_ps": 13.8, "partly_crystallised": false, "strongest_bragg_peak_of_the_cations": 0.313, "barriers_ev": {"electrons": null, "holes": null}, "r2scan_gap_at_one_k_point_ev": 0.036, "largest_force_left_ev_angstrom": 0.082, "structure_from_learned_potential": {"lattice_angstrom": [[9.228, 5.328, 0.0], [-9.228, 5.328, 0.0], [0.0, 0.0, 48.531]], "sites_fractional": [["Si", 0.9984, 0.5017, 0.5648], ["Si", 0.1668, 0.839, 0.5668], ["Si", 0.0004, 0.0028, 0.5669], ["Si", 0.1654, 0.3362, 0.5643], ["Si", 0.3313, 0.6691, 0.5647], ["Si", 0.3342, 0.1733, 0.5644], ["Si", 0.5004, 0.5039, 0.5647], ["Si", 0.6659, 0.8365, 0.5647], ["Si", 0.4998, 0.0025, 0.564], ["Si", 0.6644, 0.3326, 0.5661], ["Si", 0.8376, 0.6744, 0.5666], ["Si", 0.8316, 0.1669, 0.5652], ["C", 0.1656, 0.6692, 0.5521], ["C", 0.3343, 0.0049, 0.552], ["C", 0.1666, 0.1704, 0.5517], ["C", 0.3333, 0.5028, 0.5517], ["C", 0.4986, 0.8348, 0.5516], ["C", 0.5012, 0.3378, 0.5517], ["C", 0.6669, 0.6699, 0.5522], ["C", 0.8323, 0.0019, 0.552], ["C", 0.6668, 0.1682, 0.5517], ["C", 0.8318, 0.5017, 0.5525], ["C", 0.0015, 0.8376, 0.5519], ["C", 0.9979, 0.3342, 0.5518], ["Si", 0.166, 0.6673, 0.5133], ["Si", 0.3329, 0.0007, 0.5132], ["Si", 0.1664, 0.1668, 0.5131], ["Si", 0.3334, 0.5003, 0.5129], ["Si", 0.4997, 0.8335, 0.5128], ["Si", 0.5004, 0.3342, 0.513], ["Si", 0.6672, 0.6673, 0.5133], ["Si", 0.8333, 0.0001, 0.5133], ["Si", 0.6669, 0.1671, 0.513], ["Si", 0.833, 0.5005, 0.5136], ["Si", 0.0003, 0.834, 0.5136], ["Si", 0.9993, 0.3332, 0.513], ["C", 0.1667, 0.5, 0.4999], ["C", 0.3333, 0.8333, 0.4999], ["C", 0.1667, 1.0, 0.4999], ["C", 0.3333, 0.3333, 0.4999], ["C", 0.5, 0.6667, 0.4999], ["C", 0.5, 0.1667, 0.4999], ["C", 0.6667, 0.5, 0.4999], ["C", 0.8333, 0.8333, 0.4999], ["C", 0.6667, 1.0, 0.4999], ["C", 0.8333, 0.3333, 0.4999], ["C", 0.0, 0.6667, 0.4999], ["C", 0.0, 0.1667, 0.4999], ["Si", 0.1667, 0.5, 0.4609], ["Si", 0.3333, 0.8333, 0.4609], ["Si", 0.1667, 1.0, 0.4609], ["Si", 0.3333, 0.3333, 0.4609], ["Si", 0.5, 0.6667, 0.4609], ["Si", 0.5, 0.1667, 0.4609], ["Si", 0.6667, 0.5, 0.4609], ["Si", 0.8333, 0.8333, 0.4609], ["Si", 0.6667, 1.0, 0.4609], ["Si", 0.8333, 0.3333, 0.4609], ["Si", 0.0, 0.6667, 0.4609], ["Si", 0.0, 0.1667, 0.4609], ["C", 0.1667, 0.6667, 0.4479], ["C", 0.3333, 0.0, 0.4479], ["C", 0.1667, 0.1667, 0.4479], ["C", 0.3333, 0.5, 0.4479], ["C", 0.5, 0.8333, 0.4479], ["C", 0.5, 0.3333, 0.4479], ["C", 0.6667, 0.6667, 0.4479], ["C", 0.8333, 0.0, 0.4479], ["C", 0.6667, 0.1667, 0.4479], ["C", 0.8333, 0.5, 0.4479], ["C", 0.0, 0.8333, 0.4479], ["C", 0.0, 0.3333, 0.4479], ["Si", 0.1667, 0.6667, 0.409], ["Si", 0.3333, 0.0, 0.409], ["Si", 0.1667, 0.1667, 0.409], ["Si", 0.3333, 0.5, 0.409], ["Si", 0.5, 0.8333, 0.409], ["Si", 0.5, 0.3333, 0.409], ["Si", 0.6667, 0.6667, 0.409], ["Si", 0.8333, 0.0, 0.409], ["Si", 0.6667, 0.1667, 0.409], ["Si", 0.8333, 0.5, 0.409], ["Si", 0.0, 0.8333, 0.409], ["Si", 0.0, 0.3333, 0.409], ["C", 1.0, 0.5, 0.3962], ["C", 0.1667, 0.8333, 0.3962], ["C", 0.0, 0.0, 0.3962], ["C", 0.1667, 0.3333, 0.3962], ["C", 0.3333, 0.6667, 0.3962], ["C", 0.3333, 0.1667, 0.3962], ["C", 0.5, 0.5, 0.3962], ["C", 0.6667, 0.8333, 0.3962], ["C", 0.5, 1.0, 0.3962], ["C", 0.6667, 0.3333, 0.3962], ["C", 0.8333, 0.6667, 0.3962], ["C", 0.8333, 0.1667, 0.3962], ["Si", 1.0, 0.5, 0.3571], ["Si", 0.1667, 0.8333, 0.3571], ["Si", 0.0, 0.0, 0.3571], ["Si", 0.1667, 0.3333, 0.3571], ["Si", 0.3333, 0.6667, 0.3571], ["Si", 0.3333, 0.1667, 0.3571], ["Si", 0.5, 0.5, 0.3571], ["Si", 0.6667, 0.8333, 0.3571], ["Si", 0.5, 1.0, 0.3571], ["Si", 0.6667, 0.3333, 0.3571], ["Si", 0.8333, 0.6667, 0.3571], ["Si", 0.8333, 0.1667, 0.3571], ["C", 0.1667, 0.6667, 0.3442], ["C", 0.3333, 0.0, 0.3442], ["C", 0.1667, 0.1667, 0.3442], ["C", 0.3333, 0.5, 0.3442], ["C", 0.5, 0.8333, 0.3442], ["C", 0.5, 0.3333, 0.3442], ["C", 0.6667, 0.6667, 0.3442], ["C", 0.8333, 0.0, 0.3442], ["C", 0.6667, 0.1667, 0.3442], ["C", 0.8333, 0.5, 0.3442], ["C", 0.0, 0.8333, 0.3442], ["C", 0.0, 0.3333, 0.3442], ["H", 0.1667, 0.6667, 0.3221], ["H", 0.3333, 0.0, 0.3221], ["H", 0.1667, 0.1667, 0.3221], ["H", 0.3333, 0.5, 0.3221], ["H", 0.5, 0.8333, 0.3221], ["H", 0.5, 0.3333, 0.3221], ["H", 0.6667, 0.6667, 0.3221], ["H", 0.8333, 0.0, 0.3221], ["H", 0.6667, 0.1667, 0.3221], ["H", 0.8333, 0.5, 0.3221], ["H", 0.0, 0.8333, 0.3221], ["H", 0.0, 0.3333, 0.3221], ["Si", 0.9983, 0.5019, 0.0005], ["Si", 0.1675, 0.84, 0.9987], ["Si", 0.9921, 0.9959, 0.0003], ["Si", 0.1624, 0.3313, 0.9993], ["Si", 0.331, 0.6691, 0.0009], ["Si", 0.335, 0.1714, 0.9998], ["Si", 0.4961, 0.5037, 0.9983], ["Si", 0.6597, 0.8332, 0.9989], ["Si", 0.5012, 0.0054, 0.0006], ["Si", 0.666, 0.3371, 0.9995], ["Si", 0.8308, 0.6698, 0.9985], ["Si", 0.8326, 0.1686, 0.0001], ["C", 0.1649, 0.6705, 0.013], ["C", 0.3336, 0.0043, 0.0131], ["C", 0.1633, 0.1653, 0.0123], ["C", 0.3294, 0.4996, 0.0126], ["C", 0.4974, 0.8357, 0.0134], ["C", 0.5, 0.3384, 0.0126], ["C", 0.6639, 0.668, 0.0122], ["C", 0.8283, 0.9997, 0.013], ["C", 0.6678, 0.1715, 0.0132], ["C", 0.8318, 0.5032, 0.0124], ["C", 0.9981, 0.8335, 0.0129], ["C", 0.999, 0.3348, 0.0132], ["Si", 0.1664, 0.6677, 0.0517], ["Si", 0.3331, 0.0005, 0.0517], ["Si", 0.1661, 0.1663, 0.0515], ["Si", 0.3327, 0.4996, 0.0515], ["Si", 0.4998, 0.8337, 0.0519], ["Si", 0.5002, 0.3345, 0.0515], ["Si", 0.6662, 0.6668, 0.0512], ["Si", 0.8322, 0.9996, 0.0517], ["Si", 0.667, 0.1677, 0.0518], ["Si", 0.8329, 0.5008, 0.0515], ["Si", 0.9997, 0.8331, 0.0515], ["Si", 0.0001, 0.3336, 0.0518], ["C", 0.1667, 0.5, 0.0647], ["C", 0.3333, 0.8333, 0.0647], ["C", 0.1667, 1.0, 0.0647], ["C", 0.3333, 0.3333, 0.0647], ["C", 0.5, 0.6667, 0.0647], ["C", 0.5, 0.1667, 0.0647], ["C", 0.6667, 0.5, 0.0647], ["C", 0.8333, 0.8333, 0.0647], ["C", 0.6667, 1.0, 0.0647], ["C", 0.8333, 0.3333, 0.0647], ["C", 0.0, 0.6667, 0.0647], ["C", 0.0, 0.1667, 0.0647], ["Si", 0.1667, 0.5, 0.1038], ["Si", 0.3333, 0.8333, 0.1038], ["Si", 0.1667, 1.0, 0.1038], ["Si", 0.3333, 0.3333, 0.1038], ["Si", 0.5, 0.6667, 0.1038], ["Si", 0.5, 0.1667, 0.1038], ["Si", 0.6667, 0.5, 0.1038], ["Si", 0.8333, 0.8333, 0.1038], ["Si", 0.6667, 1.0, 0.1038], ["Si", 0.8333, 0.3333, 0.1038], ["Si", 0.0, 0.6667, 0.1038], ["Si", 0.0, 0.1667, 0.1038], ["C", 0.1667, 0.6667, 0.1168], ["C", 0.3333, 0.0, 0.1168], ["C", 0.1667, 0.1667, 0.1168], ["C", 0.3333, 0.5, 0.1168], ["C", 0.5, 0.8333, 0.1168], ["C", 0.5, 0.3333, 0.1168], ["C", 0.6667, 0.6667, 0.1168], ["C", 0.8333, 0.0, 0.1168], ["C", 0.6667, 0.1667, 0.1168], ["C", 0.8333, 0.5, 0.1168], ["C", 0.0, 0.8333, 0.1168], ["C", 0.0, 0.3333, 0.1168], ["Si", 0.1667, 0.6667, 0.1557], ["Si", 0.3333, 0.0, 0.1557], ["Si", 0.1667, 0.1667, 0.1557], ["Si", 0.3333, 0.5, 0.1557], ["Si", 0.5, 0.8333, 0.1557], ["Si", 0.5, 0.3333, 0.1557], ["Si", 0.6667, 0.6667, 0.1557], ["Si", 0.8333, 0.0, 0.1557], ["Si", 0.6667, 0.1667, 0.1557], ["Si", 0.8333, 0.5, 0.1557], ["Si", 0.0, 0.8333, 0.1557], ["Si", 0.0, 0.3333, 0.1557], ["C", 1.0, 0.5, 0.1685], ["C", 0.1667, 0.8333, 0.1685], ["C", 0.0, 0.0, 0.1685], ["C", 0.1667, 0.3333, 0.1685], ["C", 0.3333, 0.6667, 0.1685], ["C", 0.3333, 0.1667, 0.1685], ["C", 0.5, 0.5, 0.1685], ["C", 0.6667, 0.8333, 0.1685], ["C", 0.5, 1.0, 0.1685], ["C", 0.6667, 0.3333, 0.1685], ["C", 0.8333, 0.6667, 0.1685], ["C", 0.8333, 0.1667, 0.1685], ["Si", 1.0, 0.5, 0.2075], ["Si", 0.1667, 0.8333, 0.2075], ["Si", 0.0, 0.0, 0.2075], ["Si", 0.1667, 0.3333, 0.2075], ["Si", 0.3333, 0.6667, 0.2075], ["Si", 0.3333, 0.1667, 0.2075], ["Si", 0.5, 0.5, 0.2075], ["Si", 0.6667, 0.8333, 0.2075], ["Si", 0.5, 1.0, 0.2075], ["Si", 0.6667, 0.3333, 0.2075], ["Si", 0.8333, 0.6667, 0.2075], ["Si", 0.8333, 0.1667, 0.2075], ["C", 0.1667, 0.6667, 0.2205], ["C", 0.3333, 0.0, 0.2205], ["C", 0.1667, 0.1667, 0.2205], ["C", 0.3333, 0.5, 0.2205], ["C", 0.5, 0.8333, 0.2205], ["C", 0.5, 0.3333, 0.2205], ["C", 0.6667, 0.6667, 0.2205], ["C", 0.8333, 0.0, 0.2205], ["C", 0.6667, 0.1667, 0.2205], ["C", 0.8333, 0.5, 0.2205], ["C", 0.0, 0.8333, 0.2205], ["C", 0.0, 0.3333, 0.2205], ["H", 0.1667, 0.6667, 0.2426], ["H", 0.3333, 0.0, 0.2426], ["H", 0.1667, 0.1667, 0.2426], ["H", 0.3333, 0.5, 0.2426], ["H", 0.5, 0.8333, 0.2426], ["H", 0.5, 0.3333, 0.2426], ["H", 0.6667, 0.6667, 0.2426], ["H", 0.8333, 0.0, 0.2426], ["H", 0.6667, 0.1667, 0.2426], ["H", 0.8333, 0.5, 0.2426], ["H", 0.0, 0.8333, 0.2426], ["H", 0.0, 0.3333, 0.2426], ["O", 0.0567, 0.0318, 0.7531], ["Mg", 0.9923, 0.851, 0.7252], ["Zn", 0.7209, 0.3373, 0.8935], ["O", 0.3419, 0.1839, 0.9662], ["Mg", 0.5069, 0.3478, 0.947], ["O", 0.9751, 0.9841, 0.9666], ["Mg", 0.4583, 0.5052, 0.8118], ["N", 0.1798, 0.2003, 0.6485], ["N", 0.6102, 0.8615, 0.8653], ["Mg", 0.162, 0.8234, 0.6801], ["O", 0.9995, 0.5049, 0.9668], ["Mg", 0.1651, 0.9601, 0.7769], ["O", 0.1516, 0.6746, 0.6494], ["O", 0.5427, 0.9523, 0.8006], ["Zn", 0.6134, 0.9492, 0.8344], ["N", 0.6581, 0.323, 0.6013], ["Mg", 0.7619, 0.8329, 0.8837], ["N", 0.1471, 0.1751, 0.8581], ["O", 0.431, 0.8215, 0.9176], ["Mg", 0.824, 0.3873, 0.7837], ["O", 0.7804, 0.7887, 0.7323], ["Mg", 0.4211, 0.6711, 0.8528], ["Zn", 0.7274, 0.6554, 0.7626], ["O", 0.9596, 0.8601, 0.8735], ["O", 0.4961, 0.506, 0.5992], ["Mg", 0.9998, 0.5016, 0.6712], ["Mg", 0.0041, 0.1763, 0.6214], ["Mg", 0.827, 0.8466, 0.6192], ["Zn", 0.6843, 0.5048, 0.6134], ["Zn", 0.3355, 0.2533, 0.7605], ["N", 0.1341, 0.9888, 0.6938], ["O", 0.5108, 0.0152, 0.9673], ["Zn", 0.847, 0.52, 0.7215], ["Zn", 0.6718, 0.3292, 0.6709], ["O", 0.124, 0.8087, 0.75], ["Mg", 0.2427, 0.6741, 0.9004], ["O", 0.1369, 0.14, 0.9231], ["Zn", 0.9295, 0.1009, 0.7478], ["Zn", 0.3293, 0.845, 0.6205], ["O", 0.3377, 0.1878, 0.5984], ["O", 0.5144, 0.1256, 0.7122], ["Mg", 0.0284, 0.3737, 0.7217], ["O", 0.0604, 0.6555, 0.9119], ["O", 0.1653, 0.3462, 0.5981], ["O", 0.6521, 0.6918, 0.9129], ["O", 0.4602, 0.8117, 0.7473], ["Mg", 0.4817, 0.6735, 0.9387], ["N", 0.8403, 0.6814, 0.6013], ["O", 0.4875, 0.6792, 0.696], ["Zn", 0.4987, 0.1645, 0.6197], ["Zn", 0.4474, 0.2711, 0.7157], ["Mg", 0.6187, 0.9654, 0.9018], ["O", 0.6778, 0.6915, 0.6513], ["Zn", 0.1956, 0.2345, 0.8221], ["Zn", 0.1705, 0.019, 0.9487], ["O", 0.3665, 0.0802, 0.7651], ["Zn", 0.3438, 0.8584, 0.9483], ["Mg", 0.3146, 0.658, 0.7217], ["Mg", 0.9982, 0.6661, 0.9478], ["O", 0.3626, 0.0322, 0.648], ["Mg", 0.0067, 0.6652, 0.6187], ["O", 0.9495, 0.6784, 0.6958], ["Zn", 0.0193, 0.0365, 0.6705], ["O", 0.4986, 0.844, 0.6466], ["N", 0.5111, 0.3568, 0.6793], ["O", 0.6721, 0.1684, 0.909], ["O", 0.8397, 0.9913, 0.9128], ["Mg", 0.4485, 0.0916, 0.8012], ["Zn", 0.6607, 0.0088, 0.622], ["O", 0.8364, 0.6776, 0.9647], ["O", 0.8351, 0.17, 0.9664], ["Zn", 0.2532, 0.8408, 0.8393], ["O", 0.682, 0.1684, 0.6529], ["O", 0.3325, 0.6672, 0.5986], ["Zn", 0.6232, 0.8272, 0.7257], ["O", 0.3252, 0.825, 0.698], ["O", 0.6508, 0.2443, 0.8007], ["Zn", 0.1401, 0.573, 0.8285], ["O", 0.0139, 0.1958, 0.7058], ["O", 0.8404, 0.998, 0.6508], ["O", 0.6588, 0.8369, 0.599], ["Zn", 0.3275, 0.3178, 0.8729], ["Mg", 0.3286, 0.678, 0.6693], ["Zn", 0.1568, 0.5013, 0.9494], ["Mg", 0.489, 0.7594, 0.7842], ["O", 0.3427, 0.6145, 0.8105], ["O", 0.2723, 0.5178, 0.9178], ["Mg", 0.6547, 0.844, 0.6711], ["O", 0.6784, 0.9953, 0.6987], ["O", 0.146, 0.3216, 0.9654], ["O", 0.6465, 0.8222, 0.9657], ["N", 0.2303, 0.6853, 0.8592], ["O", 0.7621, 0.5099, 0.8807], ["O", 0.487, 0.5026, 0.9645], ["O", 0.9952, 0.34, 0.6466], ["Mg", 0.1984, 0.4605, 0.7831], ["Zn", 0.691, 0.108, 0.7806], ["Mg", 0.8306, 0.3314, 0.6224], ["O", 0.8307, 0.1687, 0.5996], ["O", 0.5993, 0.6555, 0.788], ["Zn", 0.8424, 0.1594, 0.6752], ["O", 0.1618, 0.524, 0.7481], ["Zn", 0.3159, 0.163, 0.6699], ["O", 0.9998, 0.4973, 0.5989], ["Zn", 0.1664, 0.3487, 0.6702], ["Zn", 0.1725, 0.1492, 0.7189], ["N", 0.8372, 0.211, 0.7546], ["Zn", 0.3706, 0.946, 0.7352], ["Mg", 0.4977, 0.6748, 0.6208], ["O", 0.8363, 0.4979, 0.6484], ["O", 0.6618, 0.3346, 0.9655], ["N", 0.2876, 0.3323, 0.7913], ["Zn", 0.0724, 0.63, 0.7647], ["Zn", 0.7013, 0.1632, 0.7236], ["Zn", 0.4939, 0.526, 0.6759], ["N", 0.1717, 0.8454, 0.6013], ["Mg", 0.179, 0.0249, 0.6185], ["Mg", 0.3245, 0.349, 0.6203], ["Mg", 0.9669, 0.1333, 0.9441], ["Mg", 0.59, 0.5278, 0.8886], ["Zn", 0.1131, 0.9825, 0.8462], ["O", 0.1697, 0.5058, 0.6926], ["O", 0.4441, 0.3534, 0.9079], ["Zn", 0.8035, 0.6399, 0.6686], ["Zn", 0.2695, 0.3422, 0.9269], ["O", 0.3313, 0.6698, 0.9673], ["O", 0.5035, 0.001, 0.598], ["O", 0.3419, 0.5228, 0.6452], ["O", 0.0284, 0.4939, 0.7975], ["N", 0.1712, 0.8492, 0.9634], ["Zn", 0.6753, 0.1739, 0.9484], ["N", 0.2331, 0.9701, 0.8183], ["O", 0.8499, 0.365, 0.7013], ["O", 0.4622, 0.5051, 0.855], ["Mg", 0.7911, 0.8155, 0.9429], ["Mg", 0.1658, 0.5067, 0.6209], ["Mg", 0.9583, 0.6762, 0.8823], ["O", 0.829, 0.5403, 0.7594], ["Mg", 0.4975, 0.0018, 0.6772], ["Mg", 0.0244, 0.0606, 0.8908], ["N", 0.0008, 0.011, 0.601]]}, "structure_after_r2scan": {"lattice_angstrom": [[9.228, 5.328, 0.0], [-9.228, 5.328, 0.0], [0.0, 0.0, 48.531]], "sites_fractional": [["Si", 0.0004, 0.4985, 0.5648], ["Si", 0.1687, 0.8369, 0.5666], ["Si", 0.0026, 0.9993, 0.5658], ["Si", 0.1668, 0.3328, 0.5643], ["Si", 0.3327, 0.6665, 0.5647], ["Si", 0.3363, 0.1701, 0.5643], ["Si", 0.5015, 0.5005, 0.5645], ["Si", 0.6672, 0.8328, 0.5646], ["Si", 0.5008, 0.9988, 0.5641], ["Si", 0.6661, 0.3305, 0.5662], ["Si", 0.8381, 0.6701, 0.5662], ["Si", 0.8341, 0.1644, 0.5651], ["C", 0.1664, 0.6665, 0.5522], ["C", 0.3353, 0.0017, 0.5521], ["C", 0.1679, 0.1672, 0.5517], ["C", 0.3338, 0.5, 0.5519], ["C", 0.5, 0.8319, 0.5518], ["C", 0.5023, 0.3349, 0.5517], ["C", 0.668, 0.6669, 0.5521], ["C", 0.8334, 0.9987, 0.552], ["C", 0.668, 0.1651, 0.552], ["C", 0.8335, 0.4983, 0.5525], ["C", 0.0018, 0.8326, 0.5514], ["C", 0.9995, 0.3316, 0.5519], ["Si", 0.1664, 0.6672, 0.5132], ["Si", 0.3333, 0.0002, 0.5131], ["Si", 0.1668, 0.1665, 0.5129], ["Si", 0.3335, 0.5, 0.5129], ["Si", 0.5, 0.833, 0.5128], ["Si", 0.5007, 0.3338, 0.5129], ["Si", 0.6673, 0.6668, 0.5131], ["Si", 0.8336, 0.9998, 0.513], ["Si", 0.6671, 0.1669, 0.513], ["Si", 0.8332, 0.5, 0.5134], ["Si", 0.0005, 0.8334, 0.513], ["Si", 0.9996, 0.3329, 0.5129], ["C", 0.1667, 0.5, 0.4999], ["C", 0.3333, 0.8333, 0.4999], ["C", 0.1667, 1.0, 0.4999], ["C", 0.3333, 0.3333, 0.4999], ["C", 0.5, 0.6667, 0.4999], ["C", 0.5, 0.1667, 0.4999], ["C", 0.6667, 0.5, 0.4999], ["C", 0.8333, 0.8333, 0.4999], ["C", 0.6667, 1.0, 0.4999], ["C", 0.8333, 0.3333, 0.4999], ["C", 0.0, 0.6667, 0.4999], ["C", 0.0, 0.1667, 0.4999], ["Si", 0.1667, 0.5, 0.4609], ["Si", 0.3333, 0.8333, 0.4609], ["Si", 0.1667, 1.0, 0.4609], ["Si", 0.3333, 0.3333, 0.4609], ["Si", 0.5, 0.6667, 0.4609], ["Si", 0.5, 0.1667, 0.4609], ["Si", 0.6667, 0.5, 0.4609], ["Si", 0.8333, 0.8333, 0.4609], ["Si", 0.6667, 1.0, 0.4609], ["Si", 0.8333, 0.3333, 0.4609], ["Si", 0.0, 0.6667, 0.4609], ["Si", 0.0, 0.1667, 0.4609], ["C", 0.1667, 0.6667, 0.4479], ["C", 0.3333, 0.0, 0.4479], ["C", 0.1667, 0.1667, 0.4479], ["C", 0.3333, 0.5, 0.4479], ["C", 0.5, 0.8333, 0.4479], ["C", 0.5, 0.3333, 0.4479], ["C", 0.6667, 0.6667, 0.4479], ["C", 0.8333, 0.0, 0.4479], ["C", 0.6667, 0.1667, 0.4479], ["C", 0.8333, 0.5, 0.4479], ["C", 0.0, 0.8333, 0.4479], ["C", 0.0, 0.3333, 0.4479], ["Si", 0.1667, 0.6667, 0.409], ["Si", 0.3333, 0.0, 0.409], ["Si", 0.1667, 0.1667, 0.409], ["Si", 0.3333, 0.5, 0.409], ["Si", 0.5, 0.8333, 0.409], ["Si", 0.5, 0.3333, 0.409], ["Si", 0.6667, 0.6667, 0.409], ["Si", 0.8333, 0.0, 0.409], ["Si", 0.6667, 0.1667, 0.409], ["Si", 0.8333, 0.5, 0.409], ["Si", 0.0, 0.8333, 0.409], ["Si", 0.0, 0.3333, 0.409], ["C", 1.0, 0.5, 0.3962], ["C", 0.1667, 0.8333, 0.3962], ["C", 0.0, 0.0, 0.3962], ["C", 0.1667, 0.3333, 0.3962], ["C", 0.3333, 0.6667, 0.3962], ["C", 0.3333, 0.1667, 0.3962], ["C", 0.5, 0.5, 0.3962], ["C", 0.6667, 0.8333, 0.3962], ["C", 0.5, 1.0, 0.3962], ["C", 0.6667, 0.3333, 0.3962], ["C", 0.8333, 0.6667, 0.3962], ["C", 0.8333, 0.1667, 0.3962], ["Si", 1.0, 0.5, 0.3571], ["Si", 0.1667, 0.8333, 0.3571], ["Si", 0.0, 0.0, 0.3571], ["Si", 0.1667, 0.3333, 0.3571], ["Si", 0.3333, 0.6667, 0.3571], ["Si", 0.3333, 0.1667, 0.3571], ["Si", 0.5, 0.5, 0.3571], ["Si", 0.6667, 0.8333, 0.3571], ["Si", 0.5, 1.0, 0.3571], ["Si", 0.6667, 0.3333, 0.3571], ["Si", 0.8333, 0.6667, 0.3571], ["Si", 0.8333, 0.1667, 0.3571], ["C", 0.1667, 0.6667, 0.3442], ["C", 0.3333, 0.0, 0.3442], ["C", 0.1667, 0.1667, 0.3442], ["C", 0.3333, 0.5, 0.3442], ["C", 0.5, 0.8333, 0.3442], ["C", 0.5, 0.3333, 0.3442], ["C", 0.6667, 0.6667, 0.3442], ["C", 0.8333, 0.0, 0.3442], ["C", 0.6667, 0.1667, 0.3442], ["C", 0.8333, 0.5, 0.3442], ["C", 0.0, 0.8333, 0.3442], ["C", 0.0, 0.3333, 0.3442], ["H", 0.1667, 0.6667, 0.3221], ["H", 0.3333, 0.0, 0.3221], ["H", 0.1667, 0.1667, 0.3221], ["H", 0.3333, 0.5, 0.3221], ["H", 0.5, 0.8333, 0.3221], ["H", 0.5, 0.3333, 0.3221], ["H", 0.6667, 0.6667, 0.3221], ["H", 0.8333, 0.0, 0.3221], ["H", 0.6667, 0.1667, 0.3221], ["H", 0.8333, 0.5, 0.3221], ["H", 0.0, 0.8333, 0.3221], ["H", 0.0, 0.3333, 0.3221], ["Si", 0.9991, 0.4991, 0.0004], ["Si", 0.1688, 0.8377, 0.9985], ["Si", 0.9933, 0.9941, 0.0003], ["Si", 0.1629, 0.3289, 0.9994], ["Si", 0.332, 0.6669, 0.0008], ["Si", 0.3352, 0.1693, 0.9998], ["Si", 0.4972, 0.5015, 0.9985], ["Si", 0.661, 0.8311, 0.9988], ["Si", 0.5014, 0.0027, 0.0004], ["Si", 0.6677, 0.3345, 0.9995], ["Si", 0.8323, 0.6673, 0.9986], ["Si", 0.8336, 0.1662, 0.9999], ["C", 0.1653, 0.6678, 0.0129], ["C", 0.3339, 0.0021, 0.013], ["C", 0.1637, 0.1631, 0.0124], ["C", 0.3299, 0.4972, 0.0126], ["C", 0.4979, 0.8334, 0.0132], ["C", 0.5007, 0.3359, 0.0125], ["C", 0.6647, 0.6658, 0.0122], ["C", 0.8288, 0.9975, 0.0129], ["C", 0.6681, 0.1684, 0.013], ["C", 0.8324, 0.5006, 0.0124], ["C", 0.9987, 0.8314, 0.0129], ["C", 0.9992, 0.3323, 0.0131], ["Si", 0.1667, 0.6676, 0.0516], ["Si", 0.3334, 0.0004, 0.0516], ["Si", 0.1663, 0.1661, 0.0515], ["Si", 0.3329, 0.4994, 0.0515], ["Si", 0.5001, 0.8336, 0.0518], ["Si", 0.5006, 0.3343, 0.0514], ["Si", 0.6667, 0.6666, 0.0512], ["Si", 0.8324, 0.9994, 0.0516], ["Si", 0.6673, 0.1674, 0.0517], ["Si", 0.8332, 0.5005, 0.0515], ["Si", 0.0002, 0.833, 0.0515], ["Si", 0.0002, 0.3333, 0.0517], ["C", 0.1667, 0.5, 0.0647], ["C", 0.3333, 0.8333, 0.0647], ["C", 0.1667, 1.0, 0.0647], ["C", 0.3333, 0.3333, 0.0647], ["C", 0.5, 0.6667, 0.0647], ["C", 0.5, 0.1667, 0.0647], ["C", 0.6667, 0.5, 0.0647], ["C", 0.8333, 0.8333, 0.0647], ["C", 0.6667, 1.0, 0.0647], ["C", 0.8333, 0.3333, 0.0647], ["C", 0.0, 0.6667, 0.0647], ["C", 0.0, 0.1667, 0.0647], ["Si", 0.1667, 0.5, 0.1038], ["Si", 0.3333, 0.8333, 0.1038], ["Si", 0.1667, 1.0, 0.1038], ["Si", 0.3333, 0.3333, 0.1038], ["Si", 0.5, 0.6667, 0.1038], ["Si", 0.5, 0.1667, 0.1038], ["Si", 0.6667, 0.5, 0.1038], ["Si", 0.8333, 0.8333, 0.1038], ["Si", 0.6667, 1.0, 0.1038], ["Si", 0.8333, 0.3333, 0.1038], ["Si", 0.0, 0.6667, 0.1038], ["Si", 0.0, 0.1667, 0.1038], ["C", 0.1667, 0.6667, 0.1168], ["C", 0.3333, 0.0, 0.1168], ["C", 0.1667, 0.1667, 0.1168], ["C", 0.3333, 0.5, 0.1168], ["C", 0.5, 0.8333, 0.1168], ["C", 0.5, 0.3333, 0.1168], ["C", 0.6667, 0.6667, 0.1168], ["C", 0.8333, 0.0, 0.1168], ["C", 0.6667, 0.1667, 0.1168], ["C", 0.8333, 0.5, 0.1168], ["C", 0.0, 0.8333, 0.1168], ["C", 0.0, 0.3333, 0.1168], ["Si", 0.1667, 0.6667, 0.1557], ["Si", 0.3333, 0.0, 0.1557], ["Si", 0.1667, 0.1667, 0.1557], ["Si", 0.3333, 0.5, 0.1557], ["Si", 0.5, 0.8333, 0.1557], ["Si", 0.5, 0.3333, 0.1557], ["Si", 0.6667, 0.6667, 0.1557], ["Si", 0.8333, 0.0, 0.1557], ["Si", 0.6667, 0.1667, 0.1557], ["Si", 0.8333, 0.5, 0.1557], ["Si", 0.0, 0.8333, 0.1557], ["Si", 0.0, 0.3333, 0.1557], ["C", 1.0, 0.5, 0.1685], ["C", 0.1667, 0.8333, 0.1685], ["C", 0.0, 0.0, 0.1685], ["C", 0.1667, 0.3333, 0.1685], ["C", 0.3333, 0.6667, 0.1685], ["C", 0.3333, 0.1667, 0.1685], ["C", 0.5, 0.5, 0.1685], ["C", 0.6667, 0.8333, 0.1685], ["C", 0.5, 1.0, 0.1685], ["C", 0.6667, 0.3333, 0.1685], ["C", 0.8333, 0.6667, 0.1685], ["C", 0.8333, 0.1667, 0.1685], ["Si", 1.0, 0.5, 0.2075], ["Si", 0.1667, 0.8333, 0.2075], ["Si", 0.0, 0.0, 0.2075], ["Si", 0.1667, 0.3333, 0.2075], ["Si", 0.3333, 0.6667, 0.2075], ["Si", 0.3333, 0.1667, 0.2075], ["Si", 0.5, 0.5, 0.2075], ["Si", 0.6667, 0.8333, 0.2075], ["Si", 0.5, 1.0, 0.2075], ["Si", 0.6667, 0.3333, 0.2075], ["Si", 0.8333, 0.6667, 0.2075], ["Si", 0.8333, 0.1667, 0.2075], ["C", 0.1667, 0.6667, 0.2205], ["C", 0.3333, 0.0, 0.2205], ["C", 0.1667, 0.1667, 0.2205], ["C", 0.3333, 0.5, 0.2205], ["C", 0.5, 0.8333, 0.2205], ["C", 0.5, 0.3333, 0.2205], ["C", 0.6667, 0.6667, 0.2205], ["C", 0.8333, 0.0, 0.2205], ["C", 0.6667, 0.1667, 0.2205], ["C", 0.8333, 0.5, 0.2205], ["C", 0.0, 0.8333, 0.2205], ["C", 0.0, 0.3333, 0.2205], ["H", 0.1667, 0.6667, 0.2426], ["H", 0.3333, 0.0, 0.2426], ["H", 0.1667, 0.1667, 0.2426], ["H", 0.3333, 0.5, 0.2426], ["H", 0.5, 0.8333, 0.2426], ["H", 0.5, 0.3333, 0.2426], ["H", 0.6667, 0.6667, 0.2426], ["H", 0.8333, 0.0, 0.2426], ["H", 0.6667, 0.1667, 0.2426], ["H", 0.8333, 0.5, 0.2426], ["H", 0.0, 0.8333, 0.2426], ["H", 0.0, 0.3333, 0.2426], ["O", 0.0695, 0.0118, 0.7533], ["Mg", 0.9956, 0.8277, 0.7259], ["Zn", 0.722, 0.3234, 0.8935], ["O", 0.3413, 0.1807, 0.9661], ["Mg", 0.5104, 0.3435, 0.9478], ["O", 0.9759, 0.9799, 0.9666], ["Mg", 0.4709, 0.4838, 0.8126], ["N", 0.1855, 0.1846, 0.6478], ["N", 0.6099, 0.84, 0.8657], ["Mg", 0.1713, 0.8065, 0.6816], ["O", 0.0002, 0.5, 0.9667], ["Mg", 0.1668, 0.9267, 0.7773], ["O", 0.1625, 0.6666, 0.6491], ["O", 0.5461, 0.9219, 0.8003], ["Zn", 0.6165, 0.9248, 0.8344], ["N", 0.6635, 0.3209, 0.6016], ["Mg", 0.7646, 0.8177, 0.8843], ["N", 0.1557, 0.1544, 0.8583], ["O", 0.4331, 0.8125, 0.9175], ["Mg", 0.827, 0.3577, 0.7839], ["O", 0.7867, 0.7609, 0.7319], ["Mg", 0.4231, 0.6461, 0.8531], ["Zn", 0.7301, 0.6227, 0.7622], ["O", 0.9609, 0.844, 0.8739], ["O", 0.4984, 0.5012, 0.599], ["Mg", 0.0084, 0.4896, 0.6721], ["Mg", 0.0069, 0.1654, 0.6222], ["Mg", 0.8275, 0.8357, 0.62], ["Zn", 0.684, 0.5007, 0.6141], ["Zn", 0.3478, 0.2225, 0.761], ["N", 0.1382, 0.9679, 0.6938], ["O", 0.509, 0.0098, 0.967], ["Zn", 0.8592, 0.4996, 0.7225], ["Zn", 0.6759, 0.316, 0.6699], ["O", 0.0874, 0.7594, 0.7537], ["Mg", 0.2465, 0.6618, 0.9005], ["O", 0.1376, 0.1332, 0.9228], ["Zn", 0.9445, 0.0814, 0.7514], ["Zn", 0.3285, 0.8382, 0.6216], ["O", 0.3413, 0.1818, 0.5983], ["O", 0.5385, 0.1177, 0.7116], ["Mg", 0.0479, 0.3572, 0.7213], ["O", 0.0645, 0.6459, 0.9119], ["O", 0.1661, 0.3359, 0.5983], ["O", 0.6554, 0.679, 0.9135], ["O", 0.4771, 0.7939, 0.747], ["Mg", 0.4834, 0.6652, 0.9395], ["N", 0.8439, 0.6737, 0.6011], ["O", 0.4995, 0.6666, 0.6953], ["Zn", 0.5028, 0.1588, 0.6192], ["Zn", 0.4624, 0.2532, 0.7158], ["Mg", 0.6227, 0.9532, 0.9019], ["O", 0.692, 0.6792, 0.6517], ["Zn", 0.2163, 0.2103, 0.8228], ["Zn", 0.171, 0.0134, 0.9488], ["O", 0.3688, 0.0388, 0.7643], ["Zn", 0.3445, 0.8512, 0.9479], ["Mg", 0.3304, 0.6412, 0.7216], ["Mg", 0.0002, 0.6605, 0.9477], ["O", 0.3729, 0.0229, 0.6478], ["Mg", 0.0084, 0.6556, 0.6193], ["O", 0.961, 0.6555, 0.6963], ["Zn", 0.0259, 0.0267, 0.6718], ["O", 0.5079, 0.833, 0.6468], ["N", 0.5151, 0.3406, 0.6791], ["O", 0.6742, 0.1558, 0.909], ["O", 0.8411, 0.9803, 0.9123], ["Mg", 0.4545, 0.0601, 0.801], ["Zn", 0.6626, 0.9999, 0.6215], ["O", 0.8384, 0.6726, 0.9648], ["O", 0.8364, 0.1649, 0.9661], ["Zn", 0.2543, 0.8149, 0.8394], ["O", 0.6895, 0.1574, 0.6522], ["O", 0.3319, 0.6631, 0.5988], ["Zn", 0.6399, 0.8099, 0.7254], ["O", 0.3398, 0.8146, 0.6986], ["O", 0.6569, 0.2115, 0.8015], ["Zn", 0.146, 0.5465, 0.8279], ["O", 0.0387, 0.1855, 0.7042], ["O", 0.8496, 0.9889, 0.6501], ["O", 0.6621, 0.8298, 0.5991], ["Zn", 0.3305, 0.2955, 0.8751], ["Mg", 0.3394, 0.6662, 0.6693], ["Zn", 0.1582, 0.4967, 0.9495], ["Mg", 0.4947, 0.7314, 0.784], ["O", 0.3475, 0.5853, 0.8102], ["O", 0.276, 0.5081, 0.9183], ["Mg", 0.6648, 0.8318, 0.6707], ["O", 0.6943, 0.9822, 0.6984], ["O", 0.1464, 0.317, 0.9653], ["O", 0.6479, 0.818, 0.9656], ["N", 0.2331, 0.6588, 0.8588], ["O", 0.7622, 0.4942, 0.8803], ["O", 0.4874, 0.4978, 0.9647], ["O", 0.0024, 0.3294, 0.6466], ["Mg", 0.2089, 0.4285, 0.7837], ["Zn", 0.7009, 0.078, 0.7814], ["Mg", 0.8362, 0.3242, 0.6223], ["O", 0.8358, 0.1608, 0.5995], ["O", 0.6086, 0.6336, 0.788], ["Zn", 0.8505, 0.1513, 0.6744], ["O", 0.1828, 0.5018, 0.7486], ["Zn", 0.3194, 0.1474, 0.6706], ["O", 0.0033, 0.4914, 0.599], ["Zn", 0.1752, 0.3358, 0.6703], ["Zn", 0.1873, 0.1297, 0.7194], ["N", 0.8506, 0.1878, 0.7559], ["Zn", 0.41, 0.9385, 0.7346], ["Mg", 0.4968, 0.6679, 0.62], ["O", 0.8453, 0.4873, 0.6488], ["O", 0.6647, 0.33, 0.9655], ["N", 0.3054, 0.3061, 0.7914], ["Zn", 0.0894, 0.6, 0.7657], ["Zn", 0.7237, 0.1489, 0.7238], ["Zn", 0.5025, 0.5118, 0.6758], ["N", 0.1699, 0.8398, 0.6015], ["Mg", 0.1867, 0.0227, 0.6196], ["Mg", 0.3285, 0.341, 0.6201], ["Mg", 0.9671, 0.1268, 0.9439], ["Mg", 0.5913, 0.5132, 0.8894], ["Zn", 0.1214, 0.9612, 0.8476], ["O", 0.1822, 0.4976, 0.6925], ["O", 0.4466, 0.3408, 0.9092], ["Zn", 0.8152, 0.6283, 0.6702], ["Zn", 0.2729, 0.3336, 0.9292], ["O", 0.332, 0.6653, 0.9671], ["O", 0.5028, 0.9933, 0.5982], ["O", 0.3475, 0.5116, 0.6448], ["O", 0.0347, 0.4605, 0.797], ["N", 0.1724, 0.8443, 0.9631], ["Zn", 0.6751, 0.1671, 0.9486], ["N", 0.2407, 0.9499, 0.8187], ["O", 0.8678, 0.3455, 0.7019], ["O", 0.4663, 0.4834, 0.8554], ["Mg", 0.7934, 0.8089, 0.9435], ["Mg", 0.1688, 0.498, 0.621], ["Mg", 0.9563, 0.6601, 0.8829], ["O", 0.8012, 0.4871, 0.7586], ["Mg", 0.5111, 0.9916, 0.6765], ["Mg", 0.0266, 0.047, 0.8907], ["N", 0.0034, 0.9955, 0.6004]]}, "definitions": "The barrier for holes is the channel's valence edge less the insulator's, and that for electrons is the insulator's conduction edge less the channel's. By our own rule, the glass's valence edge passes over one filled level for every 20 anions, which in oxides usually puts it 0.2 to 0.7 eV under the highest, and with nitrogen can put it further. Its conduction edge passes over up to as many empty levels that are spread over fewer than ten atoms.", "notes_on_the_results": {"why_null": "On GaN, this method put the conduction edge about 3 eV too low for MgO, and 1.5 eV too high for an oxide of Al and Ti, so it gives no barrier for electrons for insulators like those. Most of this design's stacks have no gap, so charge can cross their interfaces and pin the line-up. The mean barriers are left null, as are those of each stack with no gap."}, "run_times": ["r²SCAN and HSE06 on the channel's crystal (8 atoms): 8 s on 16 vCPUs (Intel Xeon).", "melt, quench and vibrations of the glass with PET-MAD, 6 runs (141 atoms): 3,472 to 3,669 s each on 4 vCPUs (AMD EPYC).", "r²SCAN relaxation of the glass in the DFT code, 6 runs (141 atoms): 331 to 997 s each on 16 vCPUs (AMD EPYC, Intel Xeon).", "levels of the glass in the DFT code, once with HSE06 and twice with dielectric-dependent PBE0, 6 runs (141 atoms): 510 to 981 s each on 16 vCPUs (AMD EPYC, Intel Xeon).", "melt and quench of the insulator on the channel with PET-MAD, 10 runs (309 atoms): 770 to 2,402 s each on 16 vCPUs (AMD EPYC, Intel Xeon).", "r²SCAN relaxation of the stack in the DFT code, 10 runs (405 atoms): 262 to 805 s each on 16 vCPUs (AMD EPYC, Intel Xeon)."]}